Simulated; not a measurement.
{"material": "amorphous Hf₉₂Nb₈ oxide", "nominal_atomic_percent": {"Hf": 30.26, "Nb": 2.63, "O": 67.11}, "how_its_cells_were_made": "The learned potential PET-MAD-S 1.6 cooled 6 melts of about 100 atoms (starting temperature 4300 to 4500 K) at 94 to 99 K/ps, with its pressure corrected to DFT's, to 45% of their starting temperature, and then to 300 K in a few ps. VASP, in r²SCAN+rVV10 without spin, then relaxed each glass's atoms and volume at 0 K. Springs kept the hot anions from pairing. So fast a quench leaves more disorder than a real glass has, and the composition may really crystallise or unmix.", "cell": "Number 1 of 6. One cell's values scatter about the glass's.", "atoms_in_the_cell": {"Hf": 31, "Nb": 2, "O": 67}, "structure": {"method": "A learned potential's quench, last relaxed in r²SCAN+rVV10 by our DFT code.", "cubic_cell_side_angstrom": 10.564, "positions_angstrom": {"Hf": [[5.13, 6.28, 7.27], [2.28, 8.08, 7.38], [10.56, 5.77, 9.87], [7.69, 4.69, 5.57], [4.4, 1.9, 1.48], [1.76, 3.96, 1.68], [5.4, 9.58, 7.08], [10.02, 8.3, 4.42], [2.2, 6.15, 4.58], [5.53, 5.38, 3.15], [4.37, 9.11, 3.18], [9.06, 10.04, 1.88], [7.55, 4.5, 9.06], [10.42, 3.45, 6.81], [10.22, 1.96, 10.03], [1.52, 0.52, 1.97], [6.01, 1.51, 4.37], [9.68, 5.11, 3.21], [2.7, 0.82, 8.34], [4.07, 9.34, 10.41], [1.66, 7.68, 1.79], [5.43, 2.4, 7.41], [0.11, 9.09, 9.48], [2.75, 3.04, 4.77], [3.86, 5.67, 0.18], [9.39, 1.89, 4.28], [2.36, 4.16, 8.3], [9.18, 10.32, 6.97], [7.03, 7.83, 4.72], [7.27, 0.47, 9.74], [7.48, 2.78, 1.72]], "Nb": [[7.53, 7.96, 9.0], [1.58, 0.15, 5.56]], "O": [[8.4, 9.01, 5.65], [8.68, 4.44, 7.27], [0.86, 2.0, 5.01], [7.75, 0.9, 3.26], [0.71, 10.1, 7.4], [9.69, 4.03, 5.0], [1.85, 4.77, 10.16], [2.56, 5.84, 1.81], [6.12, 1.39, 0.63], [9.3, 1.73, 6.48], [1.09, 2.3, 8.45], [6.99, 2.28, 8.71], [2.62, 2.24, 2.78], [0.49, 4.93, 8.04], [4.25, 8.07, 8.06], [8.32, 8.63, 3.14], [8.43, 9.22, 10.55], [0.45, 6.73, 3.43], [10.27, 10.34, 5.05], [1.03, 2.28, 0.82], [8.78, 6.52, 4.83], [2.23, 9.57, 9.22], [9.47, 3.74, 9.67], [1.12, 7.95, 5.64], [6.34, 6.31, 9.0], [0.27, 10.46, 0.43], [4.71, 0.35, 8.54], [1.9, 4.19, 6.22], [3.74, 2.68, 8.45], [2.71, 9.41, 1.66], [2.37, 10.36, 3.97], [3.73, 4.85, 4.09], [4.68, 0.65, 3.16], [6.14, 4.34, 7.3], [4.7, 2.8, 5.41], [8.64, 6.33, 9.57], [5.73, 3.04, 2.79], [5.41, 5.8, 1.28], [9.21, 8.45, 8.16], [8.58, 1.32, 0.65], [9.36, 0.49, 8.93], [3.26, 0.8, 0.21], [3.71, 3.68, 0.88], [0.26, 9.09, 2.64], [2.96, 7.66, 3.56], [3.12, 9.84, 6.64], [0.23, 7.62, 0.36], [9.24, 3.17, 2.66], [3.91, 5.36, 8.68], [7.12, 4.03, 0.34], [6.02, 0.84, 6.28], [5.21, 9.32, 1.45], [0.97, 7.33, 8.64], [3.2, 7.55, 0.12], [7.54, 4.99, 3.26], [7.29, 10.05, 7.92], [6.59, 7.8, 7.04], [7.45, 2.83, 4.97], [6.07, 9.01, 9.68], [10.49, 5.08, 1.33], [5.66, 7.42, 3.29], [1.26, 4.37, 3.64], [3.25, 6.55, 6.32], [2.7, 1.57, 6.38], [5.5, 9.26, 5.02], [10.3, 0.9, 2.77], [6.09, 5.98, 5.33]]}}, "density": {"method": "The volume that VASP's r²SCAN+rVV10 gave after the learned potential's quench.", "known_error": "It was 4% from the measured density (root mean square) in 45 oxide glasses and dense films.", "g_per_cm3": 9.57}, "thermal_conductivity": {"method": "Calculated by the harmonic theory of Allen and Feldman, in r²SCAN+rVV10 without spin, by our plane-wave PAW DFT code. That relaxed the cell's atoms again at its volume, to 0.003 eV/Å, and found its force constants by perturbation theory, at 500 eV and Γ. They were interpolated to 4×4×4 wavevectors, with the long-ranged forces of the Born charges. A mode's diffusivity sums its couplings to the others by the heat flux, and we gave that sum's delta function a Gaussian's standard deviation of 1.2 meV, which is four spacings of the lower half of the modes. The modes have Bose–Einstein statistics, and the structure is frozen at every temperature. Anharmonicity, the long free paths of sound waves, any electrons' heat and a film's interfaces are left out.", "known_error": "It usually reads low, and it failed its check on films. For about 55 bulk oxide glasses at room temperature, it gave a median 0.8 of the measured value, and 0.65 to 1.1 for eight in ten. About a quarter of those were measured as diffusivities, which we multiplied by our own heat capacities. For 19 oxide and nitride films the median was 0.8 too, but that range was 0.5 to 1.6, and it predicted the changes between one laboratory's films no better than assuming none. In–Zn and In–Ga–Zn oxides read 0.45 to 0.75, and no oxide of Hf or Zr could be checked. Other temperatures are nearly unchecked, and the cold values can be much lower still, as Si₃N₄'s was at 100 K.", "at_300_k_w_per_m_k": 0.942, "along_x_y_and_z_at_300_k_w_per_m_k": [0.948, 0.954, 0.924], "by_temperature_w_per_m_k": {"100 K": 0.441, "150 K": 0.622, "200 K": 0.763, "250 K": 0.867, "300 K": 0.942, "400 K": 1.04, "500 K": 1.09, "600 K": 1.12}}, "dielectric_response": {"method": "Perturbation theory in r²SCAN+rVV10 by our DFT code, on a shifted 2×2×2 mesh, with the ions' part from the harmonic modes at Γ. One soft mode can dominate that part in a cell.", "known_error": "These weren't themselves checked against measurements. In 356 oxide cells both constants were a median 2% above those of a method in VASP, whose static constant erred by about 25% against measured oxides. That one was 1.6 to 1.8 times too high for five of nine films with much La or Zr, and only 0.4 to 0.6 of the four highest measured constants, those of Nb₂O₅, SrTa₂O₆, LaLuO₃ and a bismuth borate.", "electronic_dielectric_constant": 4.64, "static_dielectric_constant": 22.7, "mean_born_charges_e": {"Hf": 5.09, "Nb": 5.55, "O": -2.52}}, "run_times": ["r²SCAN+rVV10 relaxation, perturbation theory with a field and Allen–Feldman sums in our DFT code (100 atoms): 829 s on 16 vCPUs (AMD EPYC)."]}